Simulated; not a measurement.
{"material": "amorphous Ga₂O₃", "defect": "Gd in place of Ga", "method": "These results are calculated by density functional theory, in the hybrid HSE06 unless a key names another functional. The film is modelled by 6 periodic cells, with no surface, which were chosen from 8 for a low energy and a wide gap. First the learned potential PET-MAD-S 1.6 quenched them from the melt at about 50 K/ps, with springs to keep hot anions from pairing. r²SCAN then aged each by keeping whichever of over 100 local disturbances lowered it, and r²SCAN+rVV10 relaxed it to zero stress. Plain r²SCAN then relaxed its atoms once more. Each site is a random Ga atom of a cell. The film only relaxes about the defect, and isn't melted or annealed with it, so an impurity that was there during growth may be bonded otherwise. Our plane-wave PAW DFT code relaxed each charge at fixed volume and spin, first in r²SCAN (500 eV) from distorted starts and from the neighbouring charges' structures, and then in HSE06 (450 eV) from the best of those, at the k-point (¼, ¼, ¼), with Γ too for the band edges. Spin–orbit coupling and zero-point motion are left out. Charged cells have Kumagai and Oba's correction, and vertical levels that of Gake et al., both in our own code, with the film's dielectric constants from perturbation theory in r²SCAN, at Γ in one to three of its cells.", "known_error": "In our tests, mostly on vacancies, H and main-group guests in oxides and nitrides, a site's thermodynamic level in HSE06 moved by 0.05 eV in VASP at the same structures (root mean square), by 0.2 in a cell four times as large, and by 0.2 with 60% more starts, which moved a mean of six sites by 0.1. Most hardly moved, and a few by 1 eV or more. Those starts moved HSE06's vertical levels by 0.4 eV, and formation energies in both HSE06 and r²SCAN by 0.2, apart from two sites in Si₃N₄. Where we compared them, HSE06's gaps of such cells lay from about 1.5 eV under measured ones (SiO₂ and AlN) to about 1 over (Nb₂O₅), so whether a level near an edge is in a real film's gap isn't settled.", "check_against_measurements": "In HSE06, eleven vertical levels in amorphous oxides were 0.9 eV from measured absorption, photoemission and detrapping energies (root mean square), which misses our bar of 0.6, though an absorption also has the attraction that these leave out. The error in a change was 1.2 eV, against 2.1 for predicting none. HSE06's thermodynamic levels in two silicate glasses failed against redox potentials in melts: under 80% of pairs were in order, and changes were worse than predicting none. A melt compensates each charge and these cells don't, and the errors follow the defect's charge, by about 1 eV for each unit.", "warnings": ["Where a relaxed state has an unpaired hole on the film's anions, its spin was only tried parallel to the 4f shell's."], "definitions": "A level is the Fermi level at which two relaxed charges are equal in energy, whatever barrier lies between them. A vertical level keeps the atoms of its first charge, and has no attraction between electron and hole. Each method's edges are its own highest filled and lowest empty levels of the same cell with nothing added. They can be tail states, and they and the film's own traps can lie on the miscoordinated atoms that a fast quench leaves. U is the level at which a charge gains an electron less that at which it loses one. It is given only at sites where every carrier is on or beside the defect, and the spin on the Gd changes in both steps with no bond between anions made or broken, so its mean needn't be the difference of the mean levels. A carrier counts as spread if under about half of it lies in a sphere of 15 atoms' volume. So small a cell can't hold a shallow, hydrogen-like state. A state with no unpaired electron is spin-restricted. Each method has its own state of each charge, which is the lowest that it found, except that one with a spread carrier has to be 0.7 eV lower to count, and one with a carrier trapped elsewhere 0.5 eV. Charges that weren't tried can be lower, as the film itself can trap further carriers. A bond is any contact within 0.45 Å of the covalent radii's sum that no third atom bridges at over 80°. Formation energies have the Fermi level at the method's own valence edge, and exchange atoms with hcp Gd and α-Ga. They leave out what the glass itself gained, where undoing the defect shows a gain. If the Gd held all the change, its formal valence would be the charge plus 3. An atom's spin or share is that in its Voronoi cell.", "charges_tried": ["+1", "0", "−1"], "site": "4 of 6", "place_angstrom": [0.94, 1.61, 7.55], "bonds_of_the_Ga_that_was_there_in_r2scan": "O at 1.85, O at 1.87, O at 1.87, O at 1.88 Å", "the_host_cells_atoms_by_number_of_bonds_in_r2scan": {"Ga": {"4": 15, "5": 23, "6": 4}, "O": {"3": 53, "4": 10}}, "structure_before_relaxing_made_from_the_r2scan_host": {"lattice_angstrom": [[10.569, -0.073, -0.268], [-0.071, 10.594, 0.08], [-0.266, 0.076, 10.57]], "positions_angstrom": {"Ga1": [5.75, 8.42, 4.75], "Ga2": [0.6, 3.63, 4.98], "Ga3": [1.84, 9.27, 3.07], "Ga4": [3.6, 7.51, 6.93], "Ga5": [6.19, 9.57, 7.2], "Ga6": [1.08, 9.78, 0.24], "Ga7": [9.38, 9.26, 2.07], "Ga8": [5.06, 2.81, 3.34], "Ga9": [3.12, 1.49, 0.92], "Ga10": [7.86, 6.61, 6.37], "Ga11": [5.91, 2.19, 6.37], "Ga12": [7.28, 0.48, 4.23], "Ga13": [10.01, 6.97, 4.43], "Ga14": [1.47, 3.83, 9.96], "Ga15": [7.93, 7.07, 0.19], "Ga16": [7.8, 3.69, 4.24], "Ga17": [5.35, 0.47, 9.79], "Ga18": [3.54, 5.74, 9.87], "Ga19": [9.54, 4.31, 1.7], "Ga20": [6.12, 4.52, 1.06], "Ga21": [9.98, 2.07, 9.99], "Ga22": [9.15, 9.82, 6.56], "Ga23": [0.95, 8.21, 8.66], "Ga24": [3.84, 2.69, 8.31], "Ga25": [8.58, 10.05, 9.67], "Ga26": [7.16, 2.46, 9.34], "Ga27": [0.76, 6.53, 0.89], "Ga28": [4.34, 7.13, 2.34], "Ga29": [9.33, 5.62, 9.03], "Ga30": [4.71, 10.16, 2.38], "Ga31": [2.49, 4.43, 2.23], "Ga32": [7.83, 1.65, 1.48], "Ga33": [2.11, 6.01, 4.49], "Ga34": [7.45, 6.41, 3.06], "Ga35": [10.12, 1.03, 3.78], "Ga36": [4.97, 4.96, 5.73], "Ga37": [6.31, 5.44, 8.51], "Ga38": [8.95, 3.47, 7.28], "Ga39": [2.84, 1.27, 5.24], "Ga40": [1.12, 9.18, 5.79], "Ga41": [4.0, 8.6, 9.93], "O42": [0.43, -0.04, 6.88], "O43": [8.92, 7.64, 2.99], "O44": [-0.41, 0.32, 0.46], "O45": [7.54, 6.81, 8.97], "O46": [5.89, 4.25, 4.35], "O47": [6.12, 6.02, 6.78], "O48": [4.56, 4.07, 2.01], "O49": [2.29, 5.37, 0.38], "O50": [9.59, 3.0, 3.75], "O51": [5.73, 6.98, 3.63], "O52": [3.86, 1.63, 9.93], "O53": [7.19, 0.71, 10.33], "O54": [4.38, 1.34, 2.3], "O55": [2.17, 10.56, 1.52], "O56": [2.04, 2.95, 1.13], "O57": [0.43, 5.53, 5.16], "O58": [4.7, 8.76, 6.19], "O59": [2.31, 4.08, 4.12], "O60": [7.86, 4.58, 2.51], "O61": [4.3, 7.1, 0.54], "O62": [6.68, 6.37, 1.3], "O63": [6.91, 2.1, 3.29], "O64": [10.26, 9.3, 9.02], "O65": [3.53, 6.12, 5.72], "O66": [3.68, 8.76, 2.95], "O67": [2.22, 9.07, 9.74], "O68": [0.75, 8.31, 1.51], "O69": [6.37, 0.44, 5.93], "O70": [5.17, 9.58, 8.74], "O71": [8.52, 0.3, 2.54], "O72": [7.92, 9.82, 7.95], "O73": [8.43, 8.77, 0.51], "O74": [5.74, 1.76, 8.3], "O75": [0.14, 10.06, 3.44], "O76": [9.33, 5.82, 0.39], "O77": [2.75, 1.69, 7.1], "O78": [1.07, 1.89, 9.39], "O79": [8.8, 1.91, 8.52], "O80": [5.22, 4.94, 9.88], "O81": [4.89, 3.67, 7.04], "O82": [0.3, 6.75, 9.53], "O83": [6.77, 2.88, 0.52], "O84": [4.49, 2.01, 4.93], "O85": [3.97, 7.07, 8.64], "O86": [7.25, 8.35, 5.93], "O87": [0.05, 3.09, 6.8], "O88": [1.87, 8.08, 7.09], "O89": [2.86, 4.19, 8.85], "O90": [5.04, 9.78, 0.63], "O91": [2.44, 10.11, 4.85], "O92": [8.91, 0.4, 5.08], "O93": [0.57, 5.19, 2.26], "O94": [6.11, 9.78, 3.55], "O95": [9.38, 2.64, 0.97], "O96": [9.92, 8.24, 5.85], "O97": [7.6, 4.12, 8.68], "O98": [9.11, 5.48, 7.18], "O99": [8.26, 5.86, 4.7], "O100": [1.15, 1.82, 4.69], "O101": [10.25, 3.99, 9.39], "O102": [7.62, 3.04, 6.01], "O103": [1.25, 7.81, 4.33], "O104": [2.91, 6.18, 2.83], "Gd105": [0.94, 1.61, 7.55]}}, "gap_in_hse06_ev": 3.67, "gap_in_r2scan_ev": 2.52, "levels": [{"charges": "+1/0", "above_valence_edge_in_hse06_ev": 0.3, "below_conduction_edge_in_hse06_ev": 3.37, "above_valence_edge_in_r2scan_ev": -0.15, "notes_on_hse06": ["Here the spin changes on the atoms beside the Gd, and hardly on the Gd itself."]}, {"charges": "0/−1", "above_valence_edge_in_hse06_ev": null, "below_conduction_edge_in_hse06_ev": null, "notes_on_hse06": ["Here there is no value, as a carrier is spread over the cell at charge −1."]}], "vertical_levels": [{"from_charge": "+1", "to_charge": "0", "above_valence_edge_in_hse06_ev": 2.09, "below_conduction_edge_in_hse06_ev": 1.58}], "states_in_hse06": [{"charge": "+1", "unpaired_electrons": 8, "carriers": "on or beside the defect", "lowest_of_the_charges_tried_at_fermi_levels": "below 0.30 eV", "formation_energy_in_r2scan_ev": -3.96, "correction_included_in_hse06_ev": 0.43, "bonds_of_the_added_Gd": "O at 2.17, O at 2.22, O at 2.24, O at 2.25, O at 2.62, O at 2.63, O at 2.66 Å", "atoms_with_most_spin": [{"atom": "Gd105", "spin": 6.98}, {"atom": "O64", "spin": 0.58, "from_the_added_atom_angstrom": 2.6, "bonds": "Ga at 1.91, Ga at 2.17, Ga at 2.26, Gd at 2.62 Å"}, {"atom": "O42", "spin": 0.3, "from_the_added_atom_angstrom": 2.2, "bonds": "Ga at 1.84, Ga at 1.96, Gd at 2.22 Å"}, {"atom": "O44", "spin": 0.12, "from_the_added_atom_angstrom": 3.8, "bonds": "Ga at 1.88, Ga at 1.98, Ga at 1.99, Ga at 2.28 Å"}], "other_minima": [{"uncorrected_energy_over_this_in_hse06_ev": -0.24, "unpaired_electrons": 8, "carriers": "some trapped elsewhere in the film"}, {"uncorrected_energy_over_this_in_hse06_ev": 0.11, "unpaired_electrons": 8}], "unpaired_electrons_tried_in_either_method": [8], "starts": {"HSE06": 3, "r²SCAN": 9}, "largest_force_ev_per_angstrom": 0.027, "relaxed_positions_of_atoms_that_moved_over_0.15_angstrom": {"Ga1": [5.61, 8.5, 4.68], "Ga6": [1.26, 9.78, 0.35], "Ga10": [7.94, 6.7, 6.26], "Ga21": [10.09, 2.01, 10.22], "Ga22": [8.87, 9.48, 6.32], "Ga25": [8.54, 10.22, 9.57], "Ga26": [7.26, 2.35, 9.33], "Ga38": [8.8, 3.73, 7.05], "Ga40": [1.35, 9.09, 5.75], "O42": [0.25, -0.54, 6.72], "O44": [-0.29, 0.11, 0.5], "O45": [7.59, 6.66, 9.01], "O55": [2.32, 10.59, 1.6], "O56": [2.06, 3.03, 1.26], "O64": [10.46, 9.74, 8.69], "O72": [7.88, 9.67, 7.92], "O73": [8.55, 8.77, 0.37], "O78": [1.22, 1.88, 9.78], "O79": [8.96, 1.56, 8.78], "O82": [0.16, 6.97, 9.57], "O83": [6.92, 2.93, 0.46], "O86": [7.13, 8.45, 5.83], "O87": [-0.13, 3.27, 6.8], "O95": [9.47, 2.55, 1.11], "O96": [9.55, 7.8, 5.93], "O97": [7.66, 3.95, 8.55], "O100": [1.03, 1.73, 5.07], "Gd105": [0.64, 1.43, 7.65]}}, {"charge": "0", "unpaired_electrons": 7, "carriers": "on or beside the defect", "lowest_of_the_charges_tried_at_fermi_levels": "above 0.30 eV", "formation_energy_in_r2scan_ev": -4.11, "bonds_of_the_added_Gd": "O at 2.19, O at 2.19, O at 2.26, O at 2.27, O at 2.62, O at 2.68, O at 2.71 Å", "atoms_with_most_spin": [{"atom": "Gd105", "spin": 6.99}], "unpaired_electrons_tried_in_either_method": [7], "starts": {"HSE06": 2, "r²SCAN": 9}, "largest_force_ev_per_angstrom": 0.009, "relaxed_positions_of_atoms_that_moved_over_0.15_angstrom": {"Ga1": [5.62, 8.5, 4.7], "Ga7": [9.38, 9.38, 1.97], "Ga10": [7.94, 6.69, 6.26], "Ga21": [10.09, 1.99, 10.3], "Ga22": [8.94, 9.48, 6.33], "Ga25": [8.63, 10.19, 9.59], "Ga26": [7.27, 2.32, 9.35], "Ga37": [6.39, 5.31, 8.47], "Ga38": [8.81, 3.69, 7.07], "Ga40": [1.38, 9.12, 5.69], "O42": [0.28, -0.54, 6.61], "O44": [-0.38, 0.18, 0.71], "O45": [7.6, 6.65, 8.99], "O56": [2.05, 3.03, 1.27], "O64": [10.45, 9.69, 8.94], "O73": [8.52, 8.77, 0.38], "O78": [1.21, 1.85, 9.82], "O79": [8.99, 1.55, 8.82], "O82": [0.21, 6.95, 9.52], "O83": [6.91, 2.93, 0.47], "O86": [7.13, 8.45, 5.84], "O87": [-0.12, 3.22, 6.83], "O91": [2.55, 10.2, 4.79], "O94": [5.98, 9.86, 3.53], "O95": [9.44, 2.61, 1.15], "O96": [9.53, 7.77, 5.95], "O97": [7.65, 3.93, 8.56], "O100": [1.05, 1.75, 5.05], "Gd105": [0.62, 1.34, 7.69]}}, {"charge": "−1", "unpaired_electrons": 8, "carriers": "some spread over the cell", "bonds_of_the_added_Gd": "O at 2.19, O at 2.19, O at 2.26, O at 2.27, O at 2.62, O at 2.67, O at 2.70 Å", "atoms_with_most_spin": [{"atom": "Gd105", "spin": 6.99}], "unpaired_electrons_tried_in_either_method": [8], "starts": {"HSE06": 2, "r²SCAN": 10}, "largest_force_ev_per_angstrom": 0.04, "relaxed_positions_of_atoms_that_moved_over_0.15_angstrom": {"Ga1": [5.62, 8.49, 4.7], "Ga7": [9.39, 9.38, 1.97], "Ga10": [7.95, 6.69, 6.26], "Ga21": [10.09, 1.99, 10.3], "Ga22": [8.95, 9.48, 6.32], "Ga23": [0.93, 8.35, 8.59], "Ga25": [8.64, 10.19, 9.59], "Ga26": [7.27, 2.33, 9.35], "Ga37": [6.39, 5.32, 8.47], "Ga38": [8.82, 3.68, 7.08], "Ga40": [1.39, 9.11, 5.68], "O42": [0.29, -0.54, 6.61], "O44": [-0.38, 0.19, 0.7], "O45": [7.6, 6.65, 8.99], "O56": [2.04, 3.02, 1.27], "O64": [10.45, 9.7, 8.93], "O72": [7.94, 9.68, 7.91], "O73": [8.53, 8.77, 0.37], "O77": [2.82, 1.6, 7.21], "O78": [1.21, 1.84, 9.81], "O79": [8.99, 1.56, 8.81], "O82": [0.21, 6.95, 9.52], "O86": [7.14, 8.44, 5.83], "O87": [-0.11, 3.21, 6.84], "O91": [2.56, 10.19, 4.78], "O95": [9.43, 2.61, 1.14], "O96": [9.54, 7.76, 5.95], "O97": [7.65, 3.93, 8.57], "O100": [1.05, 1.75, 5.05], "Gd105": [0.62, 1.33, 7.68]}}]}